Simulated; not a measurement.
{"formula": "BaV7O9", "space_group": "P4/mmm", "property": "Bader charges", "method": {"name": "r²SCAN+U (U = 1 eV on V), with Bader's analysis of the density", "program": "our DFT code", "known_error": "In our tests on over 100 crystals, our DFT code's and VASP's mean charges of an element differed by 0.01 e in the median, and by about 0.3 e at most, in perchlorates, where our DFT code's match a calculation with all the electrons."}, "notes": ["Sites are numbered by element in the order of the structure's list, and are given only where an element's atoms differ by 0.05 e or more.", "A range is over the atoms of one site, which the magnetic order or its distortion makes unlike.", "A Bader charge is not an oxidation state: in a salt it's usually smaller, and in an alloy it also counts how the atoms share the space.", "Our own script averages the atoms' charges, and gives any maximum of the density on a bond between two like atoms of a non-metal or metalloid to those atoms.", "Electrons between the atoms, as in an electride, count as an atom's unless the density has a maximum there.", "The remaining notes are on the crystal's structure and ground state.", "r²SCAN+U can choose the wrong magnetic order, or give one to a crystal that really has none."], "caution": "The crystal's structure or ground state is in some doubt; see the notes after the results.", "structure": {"cell": {"a": 3.992, "c": 12.031}, "sites": [["Ba", "1a", 0, 0, 0], ["V", "1d", 0.5, 0.5, 0.5], ["V", "2h", 0.5, 0.5, 0.163], ["V", "4i", 0, 0.5, 0.3331], ["O", "1c", 0.5, 0.5, 0], ["O", "2e", 0, 0.5, 0.5], ["O", "2g", 0, 0, 0.3361], ["O", "4i", 0, 0.5, 0.174]], "relaxed_in": "r²SCAN+U (U = 1 eV on V)", "starting_structure": "a guess, made by putting other elements into another crystal's structure, and relaxing or resizing it with learned potentials"}, "values": {"mean_charges_e": {"Ba": 1.6, "V": 1.42, "O": -1.28}, "charges_of_unlike_sites_e": {"V1": 1.32, "V2": 1.73, "V3": {"from": 1.25, "to": 1.33}, "O1": -1.33, "O2": -1.28, "O3": -1.28, "O4": -1.27}, "mean_basin_volumes_Å3": {"Ba": 21.0, "V": 9.8, "O": 11.4}}, "ground_state": {"method": "r²SCAN+U", "program": "our DFT code", "energy_above_hull_meV_per_atom": 186, "magnetic_order": "antiferromagnetic", "kind_of_order_is_decided_in_this_method": false}, "notes_on_the_results": {"notes": ["The remaining notes are on the crystal's structure and ground state.", "The lowest calculated mixture of competing phases rests on the fitted energy of V, with which that metal's compounds are usually off by 0.1 eV for each of its atoms, and seldom by over 0.3. Alloys and other metal-rich compounds of V are left out in r²SCAN+U, and one of them might lower the mixture.", "The magnetic order is undecided, since the states that were compared may fill their orbitals differently.", "In its magnetic order, a distortion shifts atoms by up to 0.04 Å, which is averaged out in the structure that is given.", "The crystal comes out as a metal with its U, which suits insulators: a U favours moments, and an order of charges or orbitals that would open a gap can be missed."]}, "run_times": {"this_property": ["Our DFT code, r²SCAN+U single point with Bader charges (34 atoms, 242 k-points, spin-polarised): 90 s on 16 vCPUs (AMD EPYC)."]}}